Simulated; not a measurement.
{"series": "elimination from an adsorbed fragment, as the site's atoms change (reaction: SiH₂CH₃* → SiH* + CH₄(g); crystal: Si; face: (110); cover of the other sites: H; site: two bonded surface atoms)", "what_changes": "the site's atoms", "about": "These values are gathered from the members' own records, and the series may have further members that aren't given here. A pair of members is compared in the methods that have both. The methods disagree on it if two put it in opposite orders, each by more than any stated margin, and it's otherwise too close to tell if one is within that margin. Signs are counted likewise. A percentage is null where the mean size is within the margin. Agreement between methods doesn't show that they're right.", "quantities": [{"quantity": "the barrier from the lowest earlier minimum on the surface to the saddle, in eV", "methods_and_checks": ["Plane-wave PAW DFT on slabs in the DFT code, with no zero-point terms. A learned potential proposed the structures, r²SCAN+rVV10 converged them, and any other method is a single point on those. This sort of step hasn't been checked against measurements. Where 17 of our saddles' energies from the gas were set against experiments, mostly for small molecules on silicon and metals, r²SCAN+rVV10 was off by 0.38 eV on average (70% of their mean size), and too low in 16. On the same structures the error was 0.30 eV (55%) in rev-vdW-DF2, 0.28 eV (51%) in RPBE. RPBE has no dispersion term, so can put a state that dispersion binds, as it does a large adsorbed molecule, far too high. The methods' agreement is therefore also counted without it. A value “on a cluster” is a hybrid's on the slab, corrected to the named method on a cluster that is cut from it, and so isn't independent of that hybrid's."], "members": [{"member": "at two bonded surface atoms (Ge–SiH₂CH₃ and Ge–H)", "r²SCAN+rVV10": 2.76, "CCSD(T) on a cluster": 2.93, "HSE06-D3(BJ)": 2.82, "rev-vdW-DF2": 2.58, "RPBE": 2.62, "ωB97M-V": 2.95}, {"member": "at two bonded surface atoms (Si–SiH₂CH₃ and Si–H)", "r²SCAN+rVV10": 2.76, "CCSD(T) on a cluster": 2.92, "HSE06-D3(BJ)": 2.8, "rev-vdW-DF2": 2.58, "RPBE": 2.63, "ωB97M-V": 2.94}], "agreement": {"margin": 0.03, "all methods but CCSD(T) on a cluster and RPBE": {"on_each_member's_sign": {"agree": 2, "disagree": 0}, "on_each_pair's_order": {"agree": 0, "disagree": 0, "too_close_to_tell": 1}}, "all methods": {"on_each_member's_sign": {"agree": 2, "disagree": 0}, "on_each_pair's_order": {"agree": 0, "disagree": 0, "too_close_to_tell": 1}}, "HSE06-D3(BJ) against r²SCAN+rVV10": {"on_each_member's_sign": {"agree": 2, "disagree": 0}, "on_each_pair's_order": {"agree": 0, "disagree": 0, "too_close_to_tell": 1}, "mean_difference": 0.05, "mean_absolute_difference_as_percent_of_the_mean_size": 1.8, "mean_absolute_difference_in_changes_between_members_as_percent_of_their_mean_size": null}, "rev-vdW-DF2 against r²SCAN+rVV10": {"on_each_member's_sign": {"agree": 2, "disagree": 0}, "on_each_pair's_order": {"agree": 0, "disagree": 0, "too_close_to_tell": 1}, "mean_difference": -0.18, "mean_absolute_difference_as_percent_of_the_mean_size": 6.5, "mean_absolute_difference_in_changes_between_members_as_percent_of_their_mean_size": null}, "ωB97M-V against r²SCAN+rVV10": {"on_each_member's_sign": {"agree": 2, "disagree": 0}, "on_each_pair's_order": {"agree": 0, "disagree": 0, "too_close_to_tell": 1}, "mean_difference": 0.185, "mean_absolute_difference_as_percent_of_the_mean_size": 6.7, "mean_absolute_difference_in_changes_between_members_as_percent_of_their_mean_size": null}, "CCSD(T) on a cluster against r²SCAN+rVV10": {"on_each_member's_sign": {"agree": 2, "disagree": 0}, "on_each_pair's_order": {"agree": 0, "disagree": 0, "too_close_to_tell": 1}, "mean_difference": 0.165, "mean_absolute_difference_as_percent_of_the_mean_size": 6.0, "mean_absolute_difference_in_changes_between_members_as_percent_of_their_mean_size": null}, "RPBE against r²SCAN+rVV10": {"on_each_member's_sign": {"agree": 2, "disagree": 0}, "on_each_pair's_order": {"agree": 0, "disagree": 0, "too_close_to_tell": 1}, "mean_difference": -0.135, "mean_absolute_difference_as_percent_of_the_mean_size": 4.9, "mean_absolute_difference_in_changes_between_members_as_percent_of_their_mean_size": null}}}, {"quantity": "the largest rise on the whole way from the reactants to the products, any desorption included, in eV", "methods_and_checks": ["Plane-wave PAW DFT on slabs in the DFT code, with no zero-point terms. A learned potential proposed the structures, r²SCAN+rVV10 converged them, and any other method is a single point on those. This sort of step hasn't been checked against measurements. Where 17 of our saddles' energies from the gas were set against experiments, mostly for small molecules on silicon and metals, r²SCAN+rVV10 was off by 0.38 eV on average (70% of their mean size), and too low in 16. On the same structures the error was 0.30 eV (55%) in rev-vdW-DF2, 0.28 eV (51%) in RPBE. RPBE has no dispersion term, so can put a state that dispersion binds, as it does a large adsorbed molecule, far too high. The methods' agreement is therefore also counted without it. A value “on a cluster” is a hybrid's on the slab, corrected to the named method on a cluster that is cut from it, and so isn't independent of that hybrid's."], "members": [{"member": "at two bonded surface atoms (Ge–SiH₂CH₃ and Ge–H)", "r²SCAN+rVV10": 2.76, "CCSD(T) on a cluster": 2.93, "HSE06-D3(BJ)": 2.82, "rev-vdW-DF2": 2.58, "RPBE": 2.62, "ωB97M-V": 2.95}, {"member": "at two bonded surface atoms (Si–SiH₂CH₃ and Si–H)", "r²SCAN+rVV10": 2.76, "CCSD(T) on a cluster": 2.92, "HSE06-D3(BJ)": 2.8, "rev-vdW-DF2": 2.58, "RPBE": 2.63, "ωB97M-V": 2.94}], "agreement": {"margin": 0.03, "all methods but CCSD(T) on a cluster and RPBE": {"on_each_member's_sign": {"agree": 2, "disagree": 0}, "on_each_pair's_order": {"agree": 0, "disagree": 0, "too_close_to_tell": 1}}, "all methods": {"on_each_member's_sign": {"agree": 2, "disagree": 0}, "on_each_pair's_order": {"agree": 0, "disagree": 0, "too_close_to_tell": 1}}, "HSE06-D3(BJ) against r²SCAN+rVV10": {"on_each_member's_sign": {"agree": 2, "disagree": 0}, "on_each_pair's_order": {"agree": 0, "disagree": 0, "too_close_to_tell": 1}, "mean_difference": 0.05, "mean_absolute_difference_as_percent_of_the_mean_size": 1.8, "mean_absolute_difference_in_changes_between_members_as_percent_of_their_mean_size": null}, "rev-vdW-DF2 against r²SCAN+rVV10": {"on_each_member's_sign": {"agree": 2, "disagree": 0}, "on_each_pair's_order": {"agree": 0, "disagree": 0, "too_close_to_tell": 1}, "mean_difference": -0.18, "mean_absolute_difference_as_percent_of_the_mean_size": 6.5, "mean_absolute_difference_in_changes_between_members_as_percent_of_their_mean_size": null}, "ωB97M-V against r²SCAN+rVV10": {"on_each_member's_sign": {"agree": 2, "disagree": 0}, "on_each_pair's_order": {"agree": 0, "disagree": 0, "too_close_to_tell": 1}, "mean_difference": 0.185, "mean_absolute_difference_as_percent_of_the_mean_size": 6.7, "mean_absolute_difference_in_changes_between_members_as_percent_of_their_mean_size": null}, "CCSD(T) on a cluster against r²SCAN+rVV10": {"on_each_member's_sign": {"agree": 2, "disagree": 0}, "on_each_pair's_order": {"agree": 0, "disagree": 0, "too_close_to_tell": 1}, "mean_difference": 0.165, "mean_absolute_difference_as_percent_of_the_mean_size": 6.0, "mean_absolute_difference_in_changes_between_members_as_percent_of_their_mean_size": null}, "RPBE against r²SCAN+rVV10": {"on_each_member's_sign": {"agree": 2, "disagree": 0}, "on_each_pair's_order": {"agree": 0, "disagree": 0, "too_close_to_tell": 1}, "mean_difference": -0.135, "mean_absolute_difference_as_percent_of_the_mean_size": 4.9, "mean_absolute_difference_in_changes_between_members_as_percent_of_their_mean_size": null}}}, {"quantity": "the reaction energy, in eV", "methods_and_checks": ["Plane-wave PAW DFT on slabs in the DFT code, with no zero-point terms. A learned potential proposed the structures, r²SCAN+rVV10 converged them, and any other method is a single point on those. This sort of step hasn't been checked against measurements. Where 17 of our saddles' energies from the gas were set against experiments, mostly for small molecules on silicon and metals, r²SCAN+rVV10 was off by 0.38 eV on average (70% of their mean size), and too low in 16. On the same structures the error was 0.30 eV (55%) in rev-vdW-DF2, 0.28 eV (51%) in RPBE. RPBE has no dispersion term, so can put a state that dispersion binds, as it does a large adsorbed molecule, far too high. The methods' agreement is therefore also counted without it. A value “on a cluster” is a hybrid's on the slab, corrected to the named method on a cluster that is cut from it, and so isn't independent of that hybrid's."], "members": [{"member": "at two bonded surface atoms (Ge–SiH₂CH₃ and Ge–H)", "r²SCAN+rVV10": 1.81, "HSE06-D3(BJ)": 1.79, "rev-vdW-DF2": 1.56, "RPBE": 1.35, "ωB97M-V": 1.96}, {"member": "at two bonded surface atoms (Si–SiH₂CH₃ and Si–H)", "r²SCAN+rVV10": 1.89, "HSE06-D3(BJ)": 1.88, "rev-vdW-DF2": 1.66, "RPBE": 1.44, "ωB97M-V": 2.02}], "agreement": {"margin": 0.03, "all methods but RPBE": {"on_each_member's_sign": {"agree": 2, "disagree": 0}, "on_each_pair's_order": {"agree": 1, "disagree": 0}}, "all methods": {"on_each_member's_sign": {"agree": 2, "disagree": 0}, "on_each_pair's_order": {"agree": 1, "disagree": 0}}, "HSE06-D3(BJ) against r²SCAN+rVV10": {"on_each_member's_sign": {"agree": 2, "disagree": 0}, "on_each_pair's_order": {"agree": 1, "disagree": 0}, "mean_difference": -0.015, "mean_absolute_difference_as_percent_of_the_mean_size": 0.8, "mean_absolute_difference_in_changes_between_members_as_percent_of_their_mean_size": 12.5}, "rev-vdW-DF2 against r²SCAN+rVV10": {"on_each_member's_sign": {"agree": 2, "disagree": 0}, "on_each_pair's_order": {"agree": 1, "disagree": 0}, "mean_difference": -0.24, "mean_absolute_difference_as_percent_of_the_mean_size": 13.0, "mean_absolute_difference_in_changes_between_members_as_percent_of_their_mean_size": 25.0}, "ωB97M-V against r²SCAN+rVV10": {"on_each_member's_sign": {"agree": 2, "disagree": 0}, "on_each_pair's_order": {"agree": 1, "disagree": 0}, "mean_difference": 0.14, "mean_absolute_difference_as_percent_of_the_mean_size": 7.6, "mean_absolute_difference_in_changes_between_members_as_percent_of_their_mean_size": 25.0}, "RPBE against r²SCAN+rVV10": {"on_each_member's_sign": {"agree": 2, "disagree": 0}, "on_each_pair's_order": {"agree": 1, "disagree": 0}, "mean_difference": -0.455, "mean_absolute_difference_as_percent_of_the_mean_size": 24.6, "mean_absolute_difference_in_changes_between_members_as_percent_of_their_mean_size": 12.5}}}]}